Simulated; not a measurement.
{"formula": "Nb3Cr2Mn7", "space_group": "R-3m", "property": "magnetocrystalline anisotropy and orbital moments", "method": {"name": "r²SCAN with spin–orbit coupling, in the projected form, by second variation, summed by tetrahedra, without the spins' canting", "program": "dft", "known_error": "On 20 ferromagnetic metals in our tests, given their measured structures and orders, it had the measured easy direction for 16 and the anisotropy constant within a factor of two for 10, but another order can reverse its sign. r²SCAN has no unique form for spins that can tilt. On 60 random magnets with small cells, in the DFT code but with smearing, older PAW data and coarser k-meshes, the spin–orbit part in its multicollinear form, which we trust less, differed from the projected form's by a median of 21%, and had the other sign for 6."}, "notes": ["The anisotropy is for 0 K, and includes the dipolar energy. We haven't tested the orbital moments against measurements.", "The remaining notes are on the crystal's structure and ground state.", "r²SCAN puts the magnetic metals Cr, Fe and Co too low in energy beside many of their compounds, so one that has been made can seem unstable, most of all where that element is among its competing phases.", "r²SCAN can give a metal moments that are too large, or that the real one lacks, and can choose the wrong order."], "values": {"anisotropy_constant_MJ_per_m3": -1.4, "anisotropy_energy_meV_per_magnetic_atom": -0.17, "easy_plane_at_right_angles_to": "c", "direction_is_clear_of_the_k_point_error": true, "field_that_turns_it_out_of_the_plane_T": 6.2, "spin_magnetisation_T": 0.57, "orbital_moments_μB": {"spins along c": {"Nb1": -0.017, "Nb2": -0.012, "Cr": -0.015, "Mn1": 0.016, "Mn2": 0.004}, "spins along a": {"Nb1": -0.025, "Nb2": -0.015, "Cr": -0.015, "Mn1": 0.003, "Mn2": 0.006}}}, "structure": {"cell": {"a": 5.09, "c": 23.462}, "sites": [["Nb", "3a", 0, 0, 0], ["Nb", "6c", 0, 0, 0.1424], ["Cr", "6c", 0, 0, 0.3339], ["Mn", "3b", 0, 0, 0.5], ["Mn", "18h", 0.1646, 0.8354, 0.2477]], "relaxed_in": "r²SCAN", "starting_structure": "a calculated one from the Alexandria database"}, "ground_state": {"method": "r²SCAN", "program": "dft", "energy_above_hull_meV_per_atom": 167, "magnetic_order": "ferrimagnetic"}, "notes_on_the_results": {"notes": ["In the calculated order, spins are opposed in all of the Mn1–Mn2 pairs at 2.41 Å and in all of the Cr–Mn2 pairs at 2.49 Å. An element's sites are numbered as they come in the structure. The real crystal's pattern can be another.", "Spin–orbit coupling is added to the collinear state by second variation. In r²SCAN the spin moments within atomic spheres are Nb1 0.51, Nb2 −0.66, Cr −2.59, Mn1 −2.70, Mn2 2.97 μB. The magnetic atoms are taken to be those of Cr, Mn1 and Mn2.", "The spins lie in the plane at right angles to c. Along c they cost 0.171 meV per magnetic atom more, so K = −1.40 MJ/m³, to within about 0.01 from the k-points and how they are summed.", "In meV per magnetic atom, the energy along a less that along c is made of −0.040 from spin–orbit coupling in second variation with smearing, −0.003 from removing the smearing and −0.127 from the dipolar fields between the atoms (without a sample's shape). Half the change in each element's spin–orbit energy is Nb +0.042, Cr −0.029, Mn −0.053. That splits what two elements cause together equally between them, and would add up to the first part if second order were exact.", "Orbital moments are means over a site's atoms, projected on orthogonalised (Löwdin) atomic orbitals, in second variation, and positive where parallel to the atom's spin.", "As a magnet it has no easy axis, and so no magnetic hardness.", "The dipolar part is summed over the spin density of the run without spin–orbit coupling. It leaves out each atom's field on itself, taking an atom to be all the points that lie nearest to it. With touching spheres as the atoms, it would be −0.130 meV per magnetic atom, in place of −0.127.", "In its projected form, r²SCAN sees the spin density only along the direction that is being tested, so a tilt of the spins away from that direction has no exchange field. Symmetry lets the spins cant when they lie along some of these directions. The projected form leaves out the energy of that canting, which can exceed the whole anisotropy, and reverse its sign.", "The finest k-mesh has 2,048 points. The directions' energies are summed on it by tetrahedra, which have no smearing but converge more slowly with the k-mesh. The density, the spin and orbital moments and the elements' shares have a Gaussian smearing of 0.1 eV. The PAW data and the cutoff, of 528 eV, are the defaults of the DFT code."]}, "run_times": {"this_property": ["r²SCAN single point (12 atoms, 256 k-points, spin-polarised): 77 s on 4 vCPUs (Intel Xeon).", "NumPy and SciPy, dipolar sum over the spin density: 15 s on 4 vCPUs (Intel Xeon).", "r²SCAN single point with force-theorem magnetic anisotropy, continued from the converged state (12 atoms, 256 k-points, 2,048-point k-mesh for the non-self-consistent bands, spin-polarised): 12 min on 4 vCPUs (Intel Xeon).", "Together these used 53 vCPU-minutes."]}}